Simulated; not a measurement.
{"formula": "BaInSn6", "space_group": "Amm2", "property": "Bader charges", "method": {"name": "r²SCAN, with Bader's analysis of the density", "program": "our DFT code", "known_error": "In our tests on over 100 crystals, our DFT code's and VASP's mean charges of an element differed by 0.01 e in the median, and by about 0.3 e at most, in perchlorates, where our DFT code's match a calculation with all the electrons."}, "notes": ["Sites are numbered by element in the order of the structure's list, and are given only where an element's atoms differ by 0.05 e or more.", "A Bader charge is not an oxidation state: in a salt it's usually smaller, and in an alloy it also counts how the atoms share the space.", "Our own script averages the atoms' charges, and gives any maximum of the density on a bond between two like atoms of a non-metal or metalloid to those atoms.", "Electrons between the atoms, as in an electride, count as an atom's unless the density has a maximum there.", "The values leave out spin–orbit coupling.", "The remaining notes are on the crystal's structure and ground state.", "r²SCAN puts grey tin, the reference for Sn, about 0.1 eV per atom too far below white tin, the metal (against the real difference in Mehl et al., arXiv:2010.07168). So a metal's formation energy can be about 0.1 eV too high for each Sn atom, as our fit to measured intermetallics also finds, with a wide scatter. That changes its energy above the hull only where elemental Sn is a competing phase."], "values": {"mean_charges_e": {"Ba": 1.21, "In": 0.03, "Sn": -0.21}, "charges_of_unlike_sites_e": {"Sn1": -0.1, "Sn2": -0.25, "Sn3": -0.24, "Sn4": -0.2}, "mean_basin_volumes_Å3": {"Ba": 28.7, "In": 27.7, "Sn": 31.2}}, "structure": {"cell": {"a": 4.584, "b": 8.541, "c": 12.434}, "sites": [["Ba", "2a", 0, 0, 0], ["In", "2b", 0.5, 0, 0.2455], ["Sn", "2a", 0, 0, 0.4435], ["Sn", "2b", 0.5, 0, 0.7808], ["Sn", "4d", 0, 0.2479, 0.7525], ["Sn", "4e", 0.5, 0.1872, 0.5731]], "relaxed_in": "r²SCAN", "starting_structure": "a calculated one from the Alexandria database"}, "ground_state": {"method": "r²SCAN", "program": "our DFT code", "energy_above_hull_meV_per_atom": 118, "magnetic_order": "none"}, "run_times": {"this_property": ["Our DFT code, r²SCAN single point with Bader charges (8 atoms, 336 k-points): 50 s on 4 vCPUs (Intel Xeon)."]}}